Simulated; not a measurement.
{"formula": "RuIrGaSi", "space_group": "F-43m", "property": "orbital make-up of the electronic states", "method": {"name": "r²SCAN, with Löwdin's projections of the states", "program": "our DFT code", "known_error": "In our tests on 61 crystals, our DFT code and VASP agreed within 0.05 eV on a centre and 1 point on a share nine times in ten, but another choice of orbitals often changes a share by 10 to 60% of itself, and typically moves a centre by 0.1 eV, or by 0.3 for an early metal's d and 0.7 for a metal's p."}, "notes": ["Our DFT code projects the states on free atoms' orbitals, made orthogonal by Löwdin's method, and our own script averages over energy, so counts and shares are approximate.", "A shell's centre is the mean energy of the middle 80% of its filled states, over all its element's atoms, and its marks are the means around their 10% and 90% points. Its count includes its share of the bonds, so a formally empty shell has one too.", "Energies are from the Fermi level, and states are counted down to −12 eV, or −17 for Ga 4s, Ga 4p and Si 3p. A shell may have gaps between its marks, so its centre is a mean and needn't be a level. Weight in a distant band can pull a mark far out, and the centre too.", "Densities of states are of both spins, and are converged to about 5%, except beside narrow peaks and in dips. Those at the Fermi level are averaged over about 0.1 eV, so beside a steep edge they take in its tail.", "The rest of the states lies in shells that aren't named, such as most elements' outer s, or in no orbital, as between the atoms. Most metals' empty p shells aren't projected on, so their neighbours' counts and shares take in part of that weight.", "These states are calculated without spin–orbit coupling, which would split Ir 5d."], "structure": {"cell": {"a": 5.941}, "sites": [["Ru", "4a", 0, 0, 0], ["Ir", "4b", 0.5, 0.5, 0.5], ["Ga", "4c", 0.25, 0.25, 0.25], ["Si", "4d", 0.75, 0.75, 0.75]], "relaxed_in": "r²SCAN", "starting_structure": "a calculated one from the Alexandria database"}, "values": {"filled_shells": {"Ru 4d": {"electrons_per_atom": 7.6, "centre_eV": -3.45, "lower_mark_eV": -7.0, "upper_mark_eV": -1.7}, "Ir 5d": {"electrons_per_atom": 8.1, "centre_eV": -4.36, "lower_mark_eV": -7.3, "upper_mark_eV": -2.0}, "Ga 4s": {"electrons_per_atom": 1.0, "centre_eV": -8.94, "lower_mark_eV": -11.7, "upper_mark_eV": -3.7}, "Ga 4p": {"electrons_per_atom": 2.1, "centre_eV": -5.86, "lower_mark_eV": -10.9, "upper_mark_eV": -2.1}, "Si 3p": {"electrons_per_atom": 2.5, "centre_eV": -6.0, "lower_mark_eV": -9.5, "upper_mark_eV": -2.6}}, "states_at_the_fermi_level_per_eV_per_atom": 0.14, "mean_states_per_eV_per_atom_in_ranges_from_the_fermi_level": {"−1.5 to 0 eV": 0.19, "−0.3 to 0 eV": 0.12, "0 to 0.3 eV": 0.24, "0 to 1.5 eV": 0.58}, "shares_at_the_fermi_level_percent": {"Ru 4d": 39, "Ir 5d": 24, "Ga 4s": 9, "Ga 4p": 6, "Si 3p": 5, "the rest": 18}, "states_at_the_fermi_level_per_eV_per_atom_of_its_element": {"Ru 4d": 0.21, "Ir 5d": 0.13, "Ga 4s": 0.047, "Ga 4p": 0.031, "Si 3p": 0.027}}, "ground_state": {"method": "r²SCAN", "program": "our DFT code", "energy_above_hull_meV_per_atom": 74, "magnetic_order": "none"}, "notes_on_the_results": {"notes": ["Within 1.5 eV of the Fermi level the density of states, per eV and atom and averaged over about 0.1 eV, is highest (1.29) at +0.55 eV. It stays above half of that from +0.38 to +0.83 eV. Within 1.5 eV of the Fermi level it is lowest (0.11) at −0.05 eV."]}, "run_times": {"this_property": ["Our DFT code, r²SCAN single point with density of states (4 atoms, 10×10×10 k-mesh, 19×19×19 k-mesh for the density of states): 11 s on 4 vCPUs (AMD EPYC)."]}}